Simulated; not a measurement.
{"formula": "Tl2Ac2US6", "space_group": "C2/m", "property": "band gap", "method": {"name": "HSE06, without phonons or spin–orbit coupling", "program": "dft", "known_error": "We have no test on such magnets, and in our tests on four magnetic dioxides of actinides HSE06 missed the measured gap by 0.3 eV on average."}, "notes": ["Whether the gap is direct is judged in the zone of the magnetic cell, which is twice as large as the crystal's primitive cell and folds its bands.", "Spin–orbit coupling, which is left out, splits a partly filled f shell, and may change this gap markedly.", "The remaining notes are on the crystal's structure and ground state.", "A partly filled 5f shell has several states in r²SCAN, and a calculation can end in one that is up to 0.1 eV per atom above the lowest, with another gap and another ranking of the magnetic orders.", "The ground state's moments on uranium are the spins alone, without the orbital moments that spin–orbit coupling brings. The real moments on uranium, and their order, may be quite different, or they may vanish.", "r²SCAN puts the filled 5f levels of uranium too high and the empty ones too low, so the real gap may be much wider than r²SCAN's.", "r²SCAN+rVV10 can choose the wrong magnetic order, or give one to a crystal that really has none."], "caution": "The crystal's structure or ground state is in some doubt; see the notes after the results.", "structure": {"cell": {"a": 7.501, "b": 12.874, "c": 7.646, "beta": 109.16}, "sites": [["Tl", "4g", 0, 0.1682, 0], ["Ac", "4h", 0, 0.3344, 0.5], ["U", "2c", 0, 0, 0.5], ["S", "4i", 0.2318, 0, 0.2904], ["S", "8j", 0.2215, 0.1559, 0.7032]], "relaxed_in": "r²SCAN+rVV10", "starting_structure": "a calculated one from the Alexandria database"}, "values": {"band_gap_eV": 2.62, "gap_type": "direct", "least_direct_gap_eV": 2.62, "band_gap_with_spin_orbit_eV": null}, "ground_state": {"method": "r²SCAN+rVV10", "program": "dft", "energy_above_hull_meV_per_atom": 124, "band_gap_eV": 0.91, "band_gap_with_spin_orbit_eV": 0.8, "magnetic_order": "antiferromagnetic", "kind_of_order_is_decided_in_this_method": false}, "notes_on_the_results": {"notes": ["HSE06 with spin–orbit coupling isn't set up here for magnets. The change that the coupling makes in r²SCAN+rVV10 would leave a gap of 2.51 eV, but what it does to this partly filled shell there needn't hold in HSE06.", "The remaining notes are on the crystal's structure and ground state.", "The magnetic order is undecided, since the lowest states are too close to rank with confidence. The spins lie 7.4 Å or more apart and hardly couple, so they would be paramagnetic at all but the lowest temperatures.", "The gap depends on the order: in r²SCAN+rVV10 and on the same k-points, another state, with a net moment of 2.0 μB per formula unit, has a gap that is 0.08 eV narrower.", "In its magnetic order, a distortion strains the crystal by up to 0.2%, which is averaged out in the structure that is given."]}, "run_times": {"this_property": ["HSE06 single point with band energies, 2 runs (22 atoms, 8 k-points, bands at 4 k-points, spin-polarised): 25 to 49 min each on 32 vCPUs (Intel Xeon).", "PBEsol+U single point, 2 runs (22 atoms, 4 k-points, spin-polarised): 23 s to 7.6 min each on 4 vCPUs (Intel Xeon).", "PBEsol+U search for the lowest filling of the orbitals (22 atoms, 4 k-points, spin-polarised, light settings): 7.2 min on 4 vCPUs (Intel Xeon).", "Together these used 40 vCPU-hours."]}}